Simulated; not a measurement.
{"formula": "LaZrSn", "space_group": "P4/nmm", "property": "magnetic ground state among collinear orders", "method": {"name": "r²SCAN", "program": "dft", "known_error": "On metals with no moment on V to Ni or in an f shell in our tests, it told rightly whether a magnet has a net moment or is an antiferromagnet in 4 of 7, gave moments to 7 of 18 that have no magnetic order, and made weak magnets' moments several times too large. Its competing phases and elements may have used any of our builds. Put on one zero, their energies agreed within 0.13 meV per atom in nine of ten, but about one magnetic run in fifty ended in another state."}, "notes": ["The moments are spins alone, and a site's is that within a sphere whose radius is about 0.4 of its atom's shortest bond.", "The values with spin–orbit coupling rest on a further run, with no atom moved and the spins started along c. All the others leave it out.", "r²SCAN can give a metal moments that are too large, or that the real one lacks, and can choose the wrong order."], "caution": "Some of these results are doubtful; see the notes after them.", "values": {"magnetic_order": "ferromagnetic", "kind_of_order_is_decided_in_this_method": true, "net_moment_μB_per_formula_unit": 0.35, "magnetisation_T": 0.047, "site_moments_μB": {"La": -0.19, "Zr": 0.6}, "spin_polarisation_at_fermi_level_percent": -26, "with_spin_orbit": {"sizes_of_spin_moments_μB": {"La": 0.19, "Zr": 0.6}, "net_spin_moment_μB_per_formula_unit": 0.37}, "without_it_on_the_same_k_points": {"sizes_of_spin_moments_μB": {"La": 0.19, "Zr": 0.6}, "net_spin_moment_μB_per_formula_unit": 0.37}, "list_of_orders": [{"order": "parallel spins", "energy_meV_per_magnetic_atom": 0}, {"order": "spins opposed in none of the Zr–Zr pairs at 3.18 Å, all of the La–Zr pairs at 3.80 Å and none of the Zr–Zr pairs at 4.49 Å (0.2 μB on only half of the La)", "energy_meV_per_magnetic_atom": 23}, {"order": "spins opposed in half of the Zr–Zr pairs at 3.18 Å and all at 4.49 Å (no moment on La and 0.4 μB on Zr)", "energy_meV_per_magnetic_atom": 36}]}, "structure": {"origin_choice": 2, "cell": {"a": 4.492, "c": 8.738}, "sites": [["La", "2c", 0.25, 0.25, 0.3508], ["Zr", "2a", 0.75, 0.25, 0], ["Sn", "2c", 0.25, 0.25, 0.7581]], "relaxed_in": "r²SCAN", "starting_structure": "a calculated one from the Alexandria database"}, "ground_state": {"method": "r²SCAN", "program": "dft", "energy_above_hull_meV_per_atom": 19}, "notes_on_the_results": {"notes": ["By their coarse meshes of k-points, the list's energies can be several meV off.", "The polarisation is averaged over about 0.1 eV, and is negative since it favours the minority spin.", "This is the lowest state found from ten collinear starts. The list's distances and energies, per Zr, are from rougher runs with fewer k-points, on the structure relaxed from parallel spins. With the two compared states relaxed and with the full k-points, the best other state of short period (spins opposed in half of the Zr–Zr pairs at 3.18 Å and all at 4.49 Å) lies 32 meV per Zr higher. An order that turns over less often, as with two layers up and two down, or unevenly, as with one spin in four, lies closer to parallel spins, at +17.9 meV per Zr with the full k-points, but isn't counted as the best other state. The list leaves out further states, from +41 up."]}}